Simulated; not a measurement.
{"formula": "Nb2Co3Pt2", "space_group": "C2/m", "property": "magnetocrystalline anisotropy and orbital moments", "method": {"name": "r²SCAN with spin–orbit coupling, in the projected form, by second variation, summed by tetrahedra, without the spins' canting", "program": "dft", "known_error": "On 20 ferromagnetic metals in our tests, given their measured structures and orders, it had the measured easy direction for 16 and the anisotropy constant within a factor of two for 10, but another order can reverse its sign. r²SCAN has no unique form for spins that can tilt. On 60 random magnets with small cells, in the DFT code but with smearing, older PAW data and coarser k-meshes, the spin–orbit part in its multicollinear form, which we trust less, differed from the projected form's by a median of 21%, and had the other sign for 6."}, "notes": ["The anisotropy field is 2K/M, the magnetic hardness is √(K/μ₀M²), and the bound on the energy product is for a coercivity as large as that field.", "With so heavy an element, second variation can be a third off a self-consistent result.", "The anisotropy is for 0 K, and includes the dipolar energy. We haven't tested the orbital moments against measurements.", "An element's sites are numbered as they come in the structure.", "The remaining notes are on the crystal's structure and ground state.", "r²SCAN puts the magnetic metals Cr, Fe and Co too low in energy beside many of their compounds, so one that has been made can seem unstable, most of all where that element is among its competing phases.", "r²SCAN can give a metal moments that are too large, or that the real one lacks, and can choose the wrong order."], "caution": "The crystal's structure or ground state is in some doubt; see the notes after the results.", "values": {"anisotropy_constant_MJ_per_m3": 0.55, "anisotropy_energy_meV_per_magnetic_atom": 0.11, "easy_axis": "b", "hard_axis": "[1 0 −0.31]", "direction_is_clear_of_the_k_point_error": true, "anisotropy_field_T": 4.1, "magnetic_hardness_parameter": 2.47, "bound_on_the_energy_product_kJ_per_m3": 22, "spin_magnetisation_T": 0.34, "orbital_moments_μB": {"spins along b": {"Co1": 0.056, "Co2": 0.043}, "spins along [104]": {"Co1": 0.079, "Co2": 0.045}}}, "structure": {"cell": {"a": 8.628, "b": 3.755, "c": 6.086, "beta": 98.78}, "sites": [["Nb", "4i", 0.4173, 0, 0.259], ["Co", "2a", 0, 0, 0], ["Co", "4i", 0.2918, 0, 0.8729], ["Pt", "4i", 0.1399, 0, 0.4156]], "relaxed_in": "r²SCAN", "starting_structure": "a calculated one from the Alexandria database"}, "ground_state": {"method": "r²SCAN", "program": "dft", "energy_above_hull_meV_per_atom": 88, "magnetic_order": "ferromagnetic", "kind_of_order_is_decided_in_this_method": false}, "notes_on_the_results": {"notes": ["Spin–orbit coupling is added to the collinear state by second variation. In r²SCAN the spin moments within atomic spheres are Nb −0.24, Co1 1.61, Co2 1.12 μB.", "The easiest direction is b. Spins along [104] cost 0.111 meV per magnetic atom more, and along [1 0 −0.31], the hardest, 0.641. The barrier between the first two is K = 0.55 MJ/m³, to within about 0.07 from the k-points and how they are summed.", "In meV per magnetic atom, the energy along [104] less that along b is made of +0.111 from spin–orbit coupling in second variation with smearing, −0.012 from removing the smearing and +0.012 from the dipolar fields between the atoms (without a sample's shape). Half the change in each element's spin–orbit energy is Nb −0.034, Co −0.058, Pt +0.223. That splits what two elements cause together equally between them, and would add up to the first part if second order were exact.", "Orbital moments are means over a site's atoms, projected on orthogonalised (Löwdin) atomic orbitals, in second variation, and positive where parallel to the atom's spin.", "The dipolar part is summed over the spin density of the run without spin–orbit coupling. It leaves out each atom's field on itself, taking an atom to be all the points that lie nearest to it.", "In its projected form, r²SCAN sees the spin density only along the direction that is being tested, so a tilt of the spins away from that direction has no exchange field. Symmetry lets the spins cant when they lie along some of these directions. The projected form leaves out the energy of that canting, which can exceed the whole anisotropy, and reverse its sign.", "The finest k-mesh has 12,960 points. The directions' energies are summed on it by tetrahedra, which have no smearing but converge more slowly with the k-mesh. The density, the spin and orbital moments and the elements' shares have a Gaussian smearing of 0.1 eV. The PAW data and the cutoff, of 627 eV, are the defaults of the DFT code.", "The remaining notes are on the crystal's structure and ground state.", "The magnetic order is undecided, since the lowest states are too close to rank with confidence."]}, "run_times": {"this_property": ["r²SCAN single point (7 atoms, 480 k-points, spin-polarised): 84 s on 8 vCPUs (Intel Xeon).", "NumPy and SciPy, dipolar sum over the spin density: 4 s on 8 vCPUs (Intel Xeon).", "r²SCAN single point with force-theorem magnetic anisotropy, continued from the converged state, 2 runs (7 atoms, 480 k-points, spin-polarised): 5.8 min (3,840-point k-mesh for the non-self-consistent bands) and 19 min (12,960-point k-mesh for the non-self-consistent bands) on 8 vCPUs (Intel Xeon).", "Together these used 3.5 vCPU-hours."]}}